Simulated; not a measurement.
{"formula": "Ag3Au4Sn", "space_group": "I4/mmm", "property": "electric field gradients and quadrupole couplings", "method": {"name": "r²SCAN", "program": "dft", "known_error": "These runs use's own PAW data, which differ from the ground state's."}, "notes": ["The gradients are for atoms at rest. Vzz is the tensor's principal value of largest size. A coupling is the size of eQVzz/h, for the isotope's tabulated quadrupole moment Q (Stone, IAEA, INDC(NDS)-0833, 2021). A site's number counts its element's sites in the structure's order.", "Spin–orbit coupling is left out, which can move the gradients at and beside Au and Sn. In our tests it moved some heavy elements' by next to nothing, and Bi's in Bi₂Se₃ by over half."], "caution": "Some of these results are doubtful; see the notes after them.", "structure": {"cell": {"a": 4.307, "c": 15.643}, "sites": [["Ag", "2a", 0, 0, 0], ["Ag", "4e", 0, 0, 0.2481], ["Au", "8g", 0, 0.5, 0.1272], ["Sn", "2b", 0, 0, 0.5]], "relaxed_in": "r²SCAN", "starting_structure": "a calculated one from the Alexandria database"}, "values": {"sites": {"Ag1": {"Vzz_1e21_V_per_m2": -3.76, "asymmetry": 0.0}, "Ag2": {"Vzz_1e21_V_per_m2": -0.16, "asymmetry": 0.0}, "Au": {"Vzz_1e21_V_per_m2": -5.37, "asymmetry": 0.88, "Vzz_axis": "at right angles to c", "isotope": "197Au", "quadrupole_coupling_size_MHz": 71.1, "highest_NQR_line_MHz": 39.9}, "Sn": {"Vzz_1e21_V_per_m2": 2.81, "asymmetry": 0.0}}}, "ground_state": {"method": "r²SCAN", "program": "dft", "energy_above_hull_meV_per_atom": 48, "magnetic_order": "none"}, "notes_on_the_results": {"notes": ["By Löwdin's projections in the DFT code, Au's d orbitals hold 9.76 electrons, and dxy + dx²−y² − (dxz + dyz)/2 − dz² is −0.03, with z along the axis of Vzz. These counts move charge from anions to cations, so they compare only between sites with like neighbours, and to about 0.03 electron. A positive imbalance makes Vzz more positive, but uneven p orbitals, which aren't counted, often outweigh it.", "The gradient at Au is less sure than the known error says. Those of linear gold(I) were 11 to 38% too small, and those of square-planar gold(III) up to 1.9 mm/s off, most of all where the measured one is near zero.", "At Ag1, Ag2 and Sn, a coarser mesh of k-points may change the gradient by up to a quarter, or by 0.04 × 10²¹ V/m² where it is small.", "Where the asymmetry is near 1, Vzz's sign and axis say little."]}, "run_times": {"this_property": ["r²SCAN single point with electric field gradients (8 atoms, 3,087 k-points): 55 s on 4 vCPUs (Intel Xeon).", "r²SCAN single point with electric field gradients on a coarser k-mesh as a check (8 atoms, 1,600 k-points): 26 s on 4 vCPUs (Intel Xeon).", "r²SCAN single point (8 atoms, 576 k-points): 18 s on 4 vCPUs (AMD EPYC).", "Together these used 6.6 vCPU-minutes."]}}